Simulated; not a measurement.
{"formula": "Ba(N3)2", "space_group": "P2_1/m", "property": "relaxed structure and ground state", "method": {"name": "r²SCAN0", "program": "dft", "in_general": "The crystal is relaxed with density functional theory in a plane-wave PAW code, using r²SCAN0, a hybrid of r²SCAN with a quarter of exact exchange, with spin. DFT starts from a learned potential's guess (PET-MAD or PET-OMat) where that lies near the starting structure, and from the starting structure too where the guess goes far. A few collinear magnetic orders are tried wherever a moment survives, and the relaxation keeps the starting symmetry unless such an order lowers it. All this is at 0 K, for perfectly ordered crystals, without zero-point energy, spin–orbit coupling, a Hubbard U or long-range dispersion forces. Here r²SCAN relaxes each crystal first and searches its magnetic orders. r²SCAN0 then relaxes it again on a coarser k-mesh, and its energy is corrected to the usual mesh by the change that r²SCAN shows between the two. In HSE06, where we tested it, that leaves an error of about 2 meV per atom in an insulator, and up to 20 in a metal. Where both functionals give a crystal no moments and a gap of over 0.15 eV, and r²SCAN shows that the coarser mesh displaces its structure, that is corrected in the same way."}, "values": {"volume_Å3_per_atom": 16.1, "density_g_per_cm3": 3.26, "formation_energy_eV_per_atom": -0.164, "band_gap_eV": 6.14, "least_direct_gap_eV": 6.14, "magnetic_order": "none"}, "structure": {"cell": {"a": 5.439, "b": 4.377, "c": 9.593, "beta": 99.21}, "sites": [["Ba", "2e", 0.1717, 0.25, 0.2175], ["N", "2e", 0.1402, 0.25, 0.9027], ["N", "2e", 0.3506, 0.25, 0.8917], ["N", "2e", 0.5594, 0.25, 0.8833], ["N", "2e", 0.7082, 0.25, 0.3345], ["N", "2e", 0.7416, 0.25, 0.4571], ["N", "2e", 0.7746, 0.25, 0.5799]], "relaxed_in": "r²SCAN0", "starting_structure": "a measured one from the Crystallography Open Database", "before_relaxation": {"space_group": "P2_1/m", "cell": {"a": 5.448, "b": 4.399, "c": 9.613, "beta": 99.64}, "sites": [["Ba", "2e", 0.1712, 0.25, 0.2179], ["N", "2e", 0.1389, 0.25, 0.9044], ["N", "2e", 0.3509, 0.25, 0.8921], ["N", "2e", 0.562, 0.25, 0.8822], ["N", "2e", 0.7114, 0.25, 0.3358], ["N", "2e", 0.7412, 0.25, 0.4589], ["N", "2e", 0.7743, 0.25, 0.5831]]}}, "measured": ["Measured at an unlisted temperature: a = 5.448 Å, b = 4.399 Å, c = 9.613 Å and β = 99.64° (Reckeweg and Simon, Zeitschrift für Naturforschung B 58, 1097, 2003; COD 7222769). The relaxed volume is 0.8% smaller. In the measured cell, the relaxed fractional coordinates put every atom within 0.04 Å of its measured place."], "notes_on_the_results": {"notes": ["Relaxed Ba(N₃)₂: space group P2_1/m, 14 atoms in the primitive cell, 16.10 Å³ per atom, 3.26 g/cm³", "Neighbours: Ba has 9 N at 2.88 to 3.00 Å [1 more N at 3.42 Å]. N1 has 1 N at 1.17 Å and 3 Ba (2 at 2.89 and 1 at 3.00 Å). N2 and N5 have 2 N at 1.15 to 1.17 Å (179 to 180° apart). N3, N4 and N6 have 1 N at 1.15 to 1.16 Å and 2 Ba at 2.88 to 2.95 Å.", "Formation energy: −0.164 eV per atom, from bcc Ba (space group Im-3m) and N₂ molecules.", "Magnetism: no moments.", "r²SCAN had relaxed the crystal to 16.25 Å³ per atom.", "Band gap (r²SCAN0): 6.14 eV, direct, at Γ. On this structure r²SCAN's gap is 4.34 eV, and direct."]}, "run_times": {"this_calculation": ["r²SCAN single point, 4 runs (14 atoms): from 3 s (18 k-points) to 28 s (48 k-points, spin-polarised) on 4 vCPUs, summing to 58 s.", "r²SCAN relaxation (14 atoms, 48 k-points, 8 steps): 21 s on 16 vCPUs (AMD EPYC).", "r²SCAN0 relaxation (14 atoms, 18 k-points, 5 steps): 2.9 min on 16 vCPUs (AMD EPYC).", "r²SCAN single point with band energies (14 atoms, 48 k-points, bands at 102 k-points): 10 s on 16 vCPUs (Intel Xeon).", "r²SCAN single point with band energies (14 atoms, 48 k-points, bands at 5 k-points): 5 s on 4 vCPUs (Intel Xeon).", "r²SCAN0 single point with band energies (14 atoms, 24 k-points, bands at 2 k-points): 51 s on 16 vCPUs (Intel Xeon).", "Together these used 72 vCPU-minutes."]}}